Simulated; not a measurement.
{"formula": "Ag2NiVS4", "space_group": "P-42m", "property": "orbital make-up of the electronic states", "method": {"name": "r²SCAN, with Löwdin's projections of the states", "program": "our DFT code", "known_error": "In our tests on 61 crystals, our DFT code and VASP agreed within 0.05 eV on a centre and 1 point on a share nine times in ten, but another choice of orbitals often changes a share by 10 to 60% of itself, and typically moves a centre by 0.1 eV, or by 0.3 for an early metal's d and 0.7 for a metal's p."}, "notes": ["Our DFT code projects the states on free atoms' orbitals, made orthogonal by Löwdin's method, and our own script averages over energy, so counts and shares are approximate.", "A shell's centre is the mean energy of the middle 80% of its filled states, over all its element's atoms, and its marks are the means around their 10% and 90% points. Its count includes its share of the bonds, so a formally empty shell has one too.", "Energies are from the valence-band top, and states are counted down to −12 eV, or −17 for V 3d and S 3p. A shell may have gaps between its marks, so its centre is a mean and needn't be a level. Weight in a distant band can pull a mark far out, and the centre too.", "The shares of the highest filled and the lowest empty state are means over any states that are degenerate with them. Those within 0.3 eV can differ, since a flatter band nearby can outweigh that state.", "The rest of the states lies in shells that aren't named, such as most elements' outer s, or in no orbital, as between the atoms. Most metals' empty p shells aren't projected on, so their neighbours' counts and shares take in part of that weight.", "The remaining notes are on the crystal's structure and ground state.", "r²SCAN's large moments can open a gap in a chalcogenide or pnictide of Fe, Co or Ni that is really a metal, as FeSe is, though a real gap may also be over twice as wide.", "r²SCAN can choose the wrong magnetic order, or give one to a crystal that really has none."], "caution": "The crystal's structure or ground state is in some doubt; see the notes after the results.", "structure": {"cell": {"a": 5.912, "c": 5.423}, "sites": [["Ag", "2e", 0.5, 0, 0], ["Ni", "1b", 0.5, 0.5, 0.5], ["V", "1d", 0.5, 0.5, 0], ["S", "4n", 0.2902, 0.2902, 0.2521]], "relaxed_in": "r²SCAN", "starting_structure": "a calculated one from the Open Quantum Materials Database"}, "values": {"filled_shells": {"Ag 4d": {"electrons_per_atom": 9.7, "centre_eV": -4.29, "lower_mark_eV": -5.6, "upper_mark_eV": -2.5}, "Ni 3d": {"electrons_per_atom": 8.6, "centre_eV": -2.3, "lower_mark_eV": -4.7, "upper_mark_eV": -0.6}, "V 3d": {"electrons_per_atom": 3.9, "centre_eV": -3.19, "lower_mark_eV": -7.0, "upper_mark_eV": -1.1}, "S 3p": {"electrons_per_atom": 4.7, "centre_eV": -3.95, "lower_mark_eV": -5.8, "upper_mark_eV": -1.2}}, "shares_within_0.3_eV_of_the_valence_band_top_percent": {"S 3p": 48, "Ni 3d": 31, "Ag 4d": 14, "V 3d": 4, "the rest": 3}, "shares_within_0.3_eV_of_the_conduction_band_bottom_percent": {"Ni 3d": 50, "S 3p": 31, "V 3d": 9, "Ag 4d": 4, "the rest": 6}, "shares_of_the_highest_filled_state_percent": {"S 3p": 56, "Ni 3d": 24, "Ag 4d": 18, "the rest": 2}, "shares_of_the_lowest_empty_state_percent": {"Ni 3d": 52, "S 3p": 25, "V 3d": 12, "Ag 4d": 4, "the rest": 7}}, "ground_state": {"method": "r²SCAN", "program": "our DFT code", "energy_above_hull_meV_per_atom": 26, "magnetic_order": "antiferromagnetic"}, "notes_on_the_results": {"notes": ["The remaining notes are on the crystal's structure and ground state.", "In its magnetic order, a distortion shifts atoms by up to 0.05 Å, which is averaged out in the structure that is given."]}, "run_times": {"this_property": ["Our DFT code, r²SCAN single point with density of states (32 atoms, 48 k-points, 245-point k-mesh for the density of states, spin-polarised): 2.8 min on 16 vCPUs (AMD EPYC)."]}}